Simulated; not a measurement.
{"material": "perovskite LaLuO₃, stress-free", "wanted": "its permittivity, soft modes and gap, as a capacitor's dielectric", "series": ["perovskite LaMO₃, stress-free: M changes", "perovskite ALuO₃, stress-free: A changes"], "method": "Plane-wave PAW DFT in VASP 6.6.1 (a patched build, r10), at 0 K and without spin, in a neutral periodic cell, La₄Lu₄O₁₂. It has a cutoff of 600 eV, mostly the GW potentials, a correction for Pulay stress, and 16 k-points, moved a quarter of a step off Γ. The 4f shell of Lu is held in the core. The learned potential PET-MAD searched for distortions from 34 shaken starts, and PBEsol relaxed its lowest minimum. Each functional relaxed the atoms and the lattice itself, and went on downhill wherever a vibration at Γ was unstable, alone or with a strain, whose stiffness was taken from the learned potential. So only distortions with this cell's period were tried. Force constants are by central differences: along all 57 directions in PBEsol, and along the soft and polar ones (11 in r²SCAN+rVV10 and 11 in the LDA) in the others, with PBEsol's between the rest. Optical permittivities and Born charges are by perturbation theory, which VASP doesn't have for meta-GGAs. So each permittivity that is labelled r²SCAN+rVV10 has that functional's structure and forces, but PBEsol's optical part and Born charges on that structure. For fields of 1 MV/cm, the atoms are relaxed at fixed strain under the field's forces on their zero-field Born charges, with the symmetry that the field leaves. Gaps are on a finer mesh through Γ. A hybrid's is for the r²SCAN+rVV10 structure, as PBEsol's gap there plus the hybrid's change from it on a coarse mesh. The dielectric-dependent hybrid is PBE0 with its share of exact exchange set to 1 over PBEsol's mean optical permittivity there.", "definitions": "Permittivities are relative and at fixed strain, for one domain with classical ions at 0 K, and have no part from moving walls, hopping defects or carriers. a, b and c are the conventional axes of the ideal perovskite structure, as this cell deforms them. Where it shears them, values along a, b and c are along the three perpendicular directions that lie nearest to them. A mean is a third of the trace. A numerical range is for every force constant being 0.1 eV/Å² stiffer or softer, and a permittivity is given as over a value where a direction that carries a dipole is too flat to resolve. The permittivity between two fields is the change in electric displacement over the change in field, each applied to the relaxed cell. An axis's soft mode is the lowest transverse vibration that gives at least a tenth of the ions' permittivity along it, or else the one that gives most. Where several give about a tenth, a slight change in the forces can change which that is. A negative frequency is an imaginary one. A polar distortion is one that allows a polarisation which the ions on their ideal sites wouldn't, and may be only a dopant's off-centring. Shifts are from the nearest ideal sites, less the anions' mean shift. Their polarisation has no part from the electrons, and includes that of the atoms that move around a dopant or vacancy, which isn't ferroelectricity. Space groups hold within 0.012 Å, and coordinations are Hoppe's effective ones. A cell's framework is the bonds of the cations on Lu's sites, up to 1.3 times each one's mean length. The cell counts as its phase while it keeps most of the ideal framework's bonds, gains few others, and keeps roughly its shape, so it may be tilted, distorted, or rebuilt around a dopant.", "known_errors": ["Against measurements, where the first method is judged by marks that were set beforehand. In these checks alone, a cell with any polar distortion counts as having a 1/ε of 0, since none of the measured crystals is ferroelectric.", "1/ε of zirconates, hafnates, scandates and like perovskites at room temperature, in r²SCAN+rVV10, PBEsol and the LDA: 22 values are off by a mean 10%, 13% and 11%, or with signs −2.5%, −8% and −2.3% (mark 20%). That passes.", "1/ε between undoped oxides or their axes, in r²SCAN+rVV10, PBEsol and the LDA: 20 changes are off by 23%, 24% and 26% of their mean size (mark 50%); the sign is right in 20, 20 and 20 of 20 (mark 80%). That passes. Scored again afterwards, with each polar cell's own permittivity: 20 changes are off by 24%, 26% and 26% of their mean size; the sign is right in 20, 19 and 20 of 20.", "The permittivity in a field has no check against measurements for such oxides.", "Undoped oxides' soft modes at room temperature, in r²SCAN+rVV10, PBEsol and the LDA: 11 values are off by a mean 17%, 27% and 15%, or with signs −14%, −27% and −9% (mark 15%). That misses.", "Undoped oxides' lattice constants at room temperature, in r²SCAN+rVV10, PBEsol and the LDA: 12 values are off by a mean 0.2%, 0.3% and 1.2%, or with signs −0.2%, −0.3% and −1.2% (mark 0.5%). That passes.", "Undoped oxides' optical permittivity, which for the first method is PBEsol's on its structure, in r²SCAN+rVV10, PBEsol and the LDA: 7 values are off by a mean 15%, 16% and 15%, or with signs 15%, 16% and 15% (mark 10%). That misses.", "Undoped oxides' gaps, mostly optical ones, in HSE06, the dielectric-dependent hybrid, r²SCAN+rVV10, PBEsol and the LDA: 18 values are off by a mean 8%, 6%, 29%, 42% and 40%, or with signs −2.6%, 3.0%, −29%, −42% and −40% (mark 10%); 11 changes are off by 38%, 20%, 38%, 48% and 43% of their mean size (mark 50%); the sign is right in 10, 11, 10, 9 and 10 of 11 (mark 80%). That passes.", "A ferroelectric cell's permittivity is that of one frozen domain. So a dopant or strain that makes it more polar can lower it here, and yet raise it at room temperature, by bringing the Curie point nearer. No such permittivity has a check against measurements.", "A finer k-mesh moved a soft mode's force constant by up to 0.1 eV/Å² in rutile, anatase and SrTiO₃, which is about 3% of a permittivity of 100, and 30% of one of 1,000. Equivalent axes can differ by as much. Four cases were repeated whole on finer meshes, which moved their gaps by under 1%.", "In the first 63 repeats in Quantum ESPRESSO, with other potentials, PBEsol's 1/ε differed by a median 3%. Soft crystals differed more: KTaO₃'s permittivity was about 330 here and 2,500 there, and BaO's 109 and 75.", "The learned potential slightly favours polar forms. Of the first 135 cells that were searched again from another seed, two ended lower, by 1 and 4 meV per formula unit. "], "static_permittivity_along_a_b_c": {"r²SCAN+rVV10": [27.4, 27.4, 32.4], "PBEsol": [28.3, 28.3, 36.1], "LDA": [26.9, 26.9, 33.7]}, "mean_static_permittivity": {"r²SCAN+rVV10": 29.1, "PBEsol": 30.9, "LDA": 29.1}, "principal_static_permittivities": {"r²SCAN+rVV10": [25.9, 29.0, 32.4], "PBEsol": [26.6, 30.1, 36.1], "LDA": [25.2, 28.5, 33.7]}, "optical_permittivity_along_a_b_c": {"PBEsol on the r²SCAN+rVV10 structure": [4.71, 4.71, 4.52], "PBEsol": [4.71, 4.71, 4.5], "LDA": [4.73, 4.73, 4.52]}, "along c (the most polarisable axis in PBEsol)": {"static_permittivity's_numerical_range": {"r²SCAN+rVV10": [30.9, 34.3], "PBEsol": [33.9, 38.7], "LDA": [31.9, 35.8]}, "permittivity_between_fields_of_±1_MV_per_cm": {"r²SCAN+rVV10": 32.7, "PBEsol": 36.3, "LDA": 33.9}, "polarisation_gained_in_each_field_uC_per_cm2": {"r²SCAN+rVV10": [2.81, 2.81], "PBEsol": [3.13, 3.13], "LDA": [2.92, 2.92]}, "energy_stored_in_each_field_J_per_cm3": {"r²SCAN+rVV10": [1.41, 1.41], "PBEsol": [1.57, 1.57], "LDA": [1.47, 1.47]}}, "soft_mode_along_a_b_c_per_cm": {"r²SCAN+rVV10": [130, 130, 91], "PBEsol": [127, 127, 85], "LDA": [132, 132, 90]}, "its_share_of_the_ions'_permittivity": {"r²SCAN+rVV10": [0.2, 0.2, 0.36], "PBEsol": [0.21, 0.21, 0.44], "LDA": [0.21, 0.21, 0.39]}, "the_cell's_lowest_and_highest_optical_vibration_per_cm": {"PBEsol": [77, 638]}, "gap_eV": {"r²SCAN+rVV10": 5.12, "PBEsol": 4.51, "LDA": 4.44, "HSE06": 6.59, "dielectric-dependent hybrid": 6.97}, "dielectric-dependent_hybrid's_share_of_exact_exchange": 0.215, "space_group": {"r²SCAN+rVV10": "Pnma", "PBEsol": "Pnma", "LDA": "Pnma"}, "a_b_c_A": {"r²SCAN+rVV10": [4.151, 4.151, 4.15], "PBEsol": [4.137, 4.137, 4.141], "LDA": [4.107, 4.107, 4.101]}, "angles_deg": {"r²SCAN+rVV10": [90.0, 90.0, 91.7], "PBEsol": [90.0, 90.0, 91.8], "LDA": [90.0, 90.0, 91.7]}, "volume_per_formula_unit_A3": {"r²SCAN+rVV10": 71.48, "PBEsol": 70.85, "LDA": 69.15}, "mean_polar_shift_of_Lu_along_a_b_c_A": {"r²SCAN+rVV10": [0.0, 0.0, 0.0], "PBEsol": [0.0, 0.0, 0.0], "LDA": [0.0, 0.0, 0.0]}, "mean_angle_at_the_anions_that_join_octahedra_deg": {"r²SCAN+rVV10": 143.0, "PBEsol": 142.3, "LDA": 142.5}, "what_explains_them_in_r²SCAN+rVV10": {"by_element": {"La": {"mean_bond_A": 2.485, "shortest_bond_A": 2.366, "coordination": 5.8, "largest_shift_A": 0.3, "mean_PBEsol_born_charge_along_a_b_c_e": [4.3, 4.3, 3.81]}, "Lu": {"mean_bond_A": 2.188, "shortest_bond_A": 2.176, "coordination": 6.0, "largest_shift_A": 0.0, "mean_PBEsol_born_charge_along_a_b_c_e": [3.84, 3.84, 3.79]}, "O": {"largest_shift_A": 0.73, "mean_PBEsol_born_charge_along_a_b_c_e": [-2.71, -2.71, -2.53]}}, "framework's_bonds": {"ideal": 24, "lost": 0, "new": 0}, "valence_edge": {"over_the_mean_potential_at_the_oxygen_cores_eV": 121.38, "elements'_shares": {"O": 0.87, "Lu": 0.07, "La": 0.05}}, "conduction_edge": {"over_the_mean_potential_at_the_oxygen_cores_eV": 126.5, "elements'_shares": {"La": 0.7, "Lu": 0.27}}}, "wholly_in_r²SCAN+rVV10": {"no_result": "The runs in finite fields, for r²SCAN+rVV10's own optical permittivity and Born charges, hadn't converged, since those charges were far from adding up to zero."}, "r²SCAN+rVV10_structure": {"cell_A": [[4.089, 4.089, 0.0], [4.212, -4.212, 0.0], [0.0, 0.0, -8.301]], "fractional_positions": {"La": "0.9863 0.0481 0.5000; 0.0137 0.9519 0.0000; 0.5137 0.5481 0.5000; 0.4863 0.4519 0.0000", "Lu": "0.0000 0.5000 0.7500; 0.0000 0.5000 0.2500; 0.5000 0.0000 0.7500; 0.5000 0.0000 0.2500", "O": "0.1163 0.4531 0.5000; 0.8837 0.5469 0.0000; 0.1959 0.1973 0.8116; 0.3837 0.9531 0.5000; 0.1959 0.1973 0.1884; 0.6163 0.0469 0.0000; 0.3041 0.6973 0.8116; 0.3041 0.6973 0.1884; 0.6959 0.3027 0.6884; 0.8041 0.8027 0.6884; 0.6959 0.3027 0.3116; 0.8041 0.8027 0.3116"}}, "run_times": ["a search with the learned potential PET-MAD, 3 runs (10 to 20 atoms): 31 to 127 s each on 16 vCPUs (AMD EPYC).", "PBEsol relaxation in VASP, 6 runs (10 to 20 atoms): 60 to 284 s each on 16 vCPUs (AMD EPYC).", "PBEsol forces on displaced atoms in VASP, 2 runs (20 atoms): 1,016 to 1,039 s each on 16 vCPUs (AMD EPYC).", "r²SCAN+rVV10 relaxation in VASP, 3 runs (10 to 20 atoms): 201 to 884 s each on 16 vCPUs (AMD EPYC).", "PBEsol permittivity and Born charges by perturbation theory in VASP, 2 runs (20 atoms): 703 to 992 s each on 16 vCPUs (AMD EPYC).", "r²SCAN+rVV10 forces on displaced atoms in VASP, 2 runs (20 atoms): 862 to 1,142 s each on 16 vCPUs (AMD EPYC, Intel Xeon).", "r²SCAN+rVV10 relaxation under constant forces in VASP (20 atoms): 805 s on 16 vCPUs (AMD EPYC).", "r²SCAN+rVV10 levels on a fine mesh in VASP (20 atoms): 294 s on 16 vCPUs (AMD EPYC).", "PBEsol relaxation under constant forces in VASP (20 atoms): 204 s on 16 vCPUs (AMD EPYC).", "PBEsol levels on a fine mesh in VASP, 4 runs (10 to 20 atoms): 56 to 250 s each on 16 vCPUs (AMD EPYC).", "LDA relaxation in VASP, 3 runs (10 to 20 atoms): 56 to 355 s each on 16 vCPUs (AMD EPYC).", "LDA forces on displaced atoms in VASP (20 atoms): 530 s on 16 vCPUs (Intel Xeon).", "LDA permittivity and Born charges by perturbation theory in VASP (20 atoms): 821 s on 16 vCPUs (AMD EPYC).", "LDA relaxation under constant forces in VASP (20 atoms): 188 s on 16 vCPUs (AMD EPYC).", "LDA levels on a fine mesh in VASP (20 atoms): 251 s on 16 vCPUs (AMD EPYC).", "HSE06 single point in VASP, 2 runs (20 atoms): 500 to 566 s each on 32 vCPUs (AMD EPYC).", "dielectric-dependent hybrid single point in VASP (20 atoms): 356 s on 32 vCPUs (AMD EPYC).", "r²SCAN+rVV10 permittivity and Born charges in finite fields in VASP (20 atoms): 2,899 s on 32 vCPUs (AMD EPYC).", "a hybrid's single point in VASP, with no result, 2 runs: 6,355 to 7,248 s each on 32 vCPUs (AMD EPYC, Intel Xeon).", "a relaxation with the learned potential PET-MAD (20 atoms): 41 s on 8 vCPUs (AMD EPYC)."]}